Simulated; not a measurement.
{"formula": "SrSn2Se4", "space_group": "Fdd2", "property": "the band gap in LAK, TASK, mTASK or HLE17, semilocal stand-ins for a hybrid", "method": {"name": "a meta-GGA made for gaps, starting from the crystal as relaxed in r²SCAN+rVV10", "program": "VASP 6.6.1", "settings": {"functional": "HLE17"}, "run_in": "HLE17", "in_general": "Each meta-GGA is self-consistent on the ground state's structure and magnetic order, without spin–orbit coupling. Against measured gaps, our mean signed errors for s–p semiconductors and for insulators over 4.5 eV were: TASK +0.1 and −0.5 eV, mTASK +0.4 and +0.5, LAK −0.2 and −2.4, HLE17 −0.3 and −1.7, and r²SCAN −0.6 and −2.5. All were low for oxides with empty d shells, and TASK averaged −0.7 in oxides and fluorides. VASP gives the levels, and our own scripts find the band edges. Any check in GPAW calls Libxc through a wrapper of our own for LAK and HLE17, and makes some of its PAW files afresh.", "caveats": ["HLE17's authors scaled its exchange and correlation empirically, partly to match semiconductors' measured band gaps, and this crystal may have been among those used."]}, "values": {"band_gap_in_HLE17_in_eV": 1.64, "excess_of_the_least_direct_gap_over_the_band_gap_in_HLE17_in_eV": 0.02}, "structure": {"cell": {"a": 21.085, "b": 21.079, "c": 15.098}, "sites": [["Sr", "8a", 0, 0, 0], ["Sr", "8a", 0, 0, 0.4777], ["Sr", "16b", 0.0031, 0.2465, 0.9911], ["Sn", "16b", 0.0575, 0.1259, 0.1938], ["Sn", "16b", 0.0856, 0.3764, 0.2714], ["Sn", "16b", 0.1064, 0.3744, 0.7759], ["Sn", "16b", 0.1126, 0.1247, 0.7525], ["Se", "16b", 0.0376, 0.3744, 0.5915], ["Se", "16b", 0.0249, 0.1221, 0.8676], ["Se", "16b", 0.0147, 0.1274, 0.3503], ["Se", "16b", 0.0299, 0.3763, 0.0771], ["Se", "16b", 0.1099, 0.2228, 0.6539], ["Se", "16b", 0.1101, 0.028, 0.6511], ["Se", "16b", 0.1191, 0.2224, 0.1422], ["Se", "16b", 0.1191, 0.0288, 0.1432]], "relaxed_in": "r²SCAN+rVV10", "starting_structure": "a measured one from the Crystallography Open Database"}, "notes_on_the_results": {"notes": ["Band gap in HLE17, by VASP, on the structure that r²SCAN+rVV10 gave: 1.64 eV, indirect, from a point near k = (0.29, 0, 0.32) to a point near k = (0, 0, 0.35). At their nearest, the two edges' k-points lie 0.09 Å⁻¹ apart. The least direct gap is 1.66 eV, at a point near k = (0.17, 0, 0.38). Here k is in the reciprocal axes of the conventional cell.", "Band gap in r²SCAN+rVV10 itself, by our DFT code in the ground state: 1.50 eV, indirect, from a point near k = (0.28, 0, 0.32) to a point near k = (0, 0, 0.39)."]}, "run_times": {"this_calculation": ["VASP, HLE17 ground state and band-edge search (56 atoms, 2×2×2 k-mesh): 62 min on 60 vCPUs (Intel Xeon)."]}}